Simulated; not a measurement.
{"formula": "C24H24Cu2N6O12", "space_group": "P-1", "property": "orbital make-up of the electronic states", "method": {"name": "r²SCAN+rVV10, with Löwdin's projections of the states", "program": "our DFT code", "known_error": "In our tests on 61 crystals, our DFT code and VASP agreed within 0.05 eV on a centre and 1 point on a share nine times in ten, but another choice of orbitals often changes a share by 10 to 60% of itself, and typically moves a centre by 0.1 eV, or by 0.3 for an early metal's d and 0.7 for a metal's p."}, "notes": ["Our DFT code projects the states on free atoms' orbitals, made orthogonal by Löwdin's method, and our own script averages over energy, so counts and shares are approximate.", "A shell's centre is the mean energy of the middle 80% of its filled states, over all its element's atoms, and its marks are the means around their 10% and 90% points. Its count includes its share of the bonds, so a formally empty shell has one too.", "Energies are from the valence-band top, and states are counted down to −12 eV. A shell may have gaps between its marks, so its centre is a mean and needn't be a level. Weight in a distant band can pull a mark far out, and the centre too.", "The shares of the highest filled and the lowest empty state are means over any states that are degenerate with them. Those within 0.3 eV can differ, since a flatter band nearby can outweigh that state.", "The rest of the states lies in shells that aren't named, such as most elements' outer s, or in no orbital, as between the atoms. Most metals' empty p shells aren't projected on, so their neighbours' counts and shares take in part of that weight.", "The remaining notes are on the crystal's structure and ground state.", "Without a U, the gap in r²SCAN+rVV10 of a compound with moments on an open d shell can be several times too narrow.", "r²SCAN+rVV10 can choose the wrong magnetic order, or give one to a crystal that really has none."], "caution": "Some of these results are doubtful; see the notes after them.", "values": {"filled_shells": {"N 2p": {"electrons_per_atom": 2.9, "centre_eV": -5.69, "lower_mark_eV": -9.3, "upper_mark_eV": -2.0}, "H 1s": {"electrons_per_atom": 0.6, "centre_eV": -6.12, "lower_mark_eV": -10.0, "upper_mark_eV": -3.2}, "Cu 3d": {"electrons_per_atom": 9.2, "centre_eV": -1.96, "lower_mark_eV": -4.4, "upper_mark_eV": -0.5}, "C 2p": {"electrons_per_atom": 2.7, "centre_eV": -5.2, "lower_mark_eV": -9.6, "upper_mark_eV": -1.8}, "O 2p": {"electrons_per_atom": 4.7, "centre_eV": -3.62, "lower_mark_eV": -8.2, "upper_mark_eV": -0.7}}, "shares_within_0.3_eV_of_the_valence_band_top_percent": {"Cu 3d": 45, "O 2p": 30, "N 2p": 13, "C 2p": 5, "H 1s": 1, "the rest": 7}, "shares_within_0.3_eV_of_the_conduction_band_bottom_percent": {"Cu 3d": 60, "O 2p": 13, "N 2p": 13, "C 2p": 4, "H 1s": 1, "the rest": 9}, "shares_of_the_highest_filled_state_percent": {"Cu 3d": 34, "O 2p": 31, "N 2p": 18, "C 2p": 7, "H 1s": 2, "the rest": 8}, "shares_of_the_lowest_empty_state_percent": {"Cu 3d": 60, "N 2p": 13, "O 2p": 13, "C 2p": 4, "H 1s": 1, "the rest": 9}}, "structure": {"cell": {"a": 6.805, "b": 9.641, "c": 10.166, "alpha": 72.27, "beta": 76, "gamma": 76.29}, "sites": [["N", "2i", 0.0012, 0.2411, 0.2649], ["N", "2i", 0.439, 0.3448, 0.3317], ["N", "2i", 0.5, 0.3848, 0.7904], ["H", "2i", 0.0133, 0.9992, 0.8471], ["H", "2i", 0.1106, 0.2203, 0.6975], ["H", "2i", 0.1562, 0.4803, 0.6008], ["H", "2i", 0.2108, 0.0282, 0.9118], ["H", "2i", 0.1871, 0.6956, 0.4986], ["H", "2i", 0.2145, 0.3879, 0.0833], ["H", "2i", 0.1764, 0.5634, 0.0791], ["H", "2i", 0.2261, 0.9494, 0.3575], ["H", "2i", 0.2724, 0.0404, 0.5506], ["H", "2i", 0.3639, 0.2385, 0.963], ["H", "2i", 0.4574, 0.9846, 0.1234], ["H", "2i", 0.4934, 0.1323, 0.3155], ["Cu", "2i", 0.3967, 0.5697, 0.8527], ["C", "2i", 0.078, 0.9728, 0.9424], ["C", "2i", 0.1534, 0.8073, 0.9784], ["C", "2i", 0.2016, 0.2543, 0.5937], ["C", "2i", 0.2263, 0.4009, 0.5397], ["C", "2i", 0.2804, 0.7136, 0.3945], ["C", "2i", 0.2943, 0.1545, 0.5134], ["C", "2i", 0.3071, 0.8555, 0.3171], ["C", "2i", 0.3449, 0.4434, 0.4068], ["C", "2i", 0.3754, 0.5958, 0.3368], ["C", "2i", 0.4144, 0.2039, 0.3831], ["C", "2i", 0.4342, 0.8747, 0.1861], ["C", "2i", 0.4684, 0.2485, 0.8631], ["O", "2i", 0.0587, 0.8632, 0.6393], ["O", "2i", 0.0715, 0.7241, 0.0878], ["O", "2i", 0.0883, 0.6272, 0.7414], ["O", "2i", 0.1553, 0.2169, 0.1709], ["O", "2i", 0.276, 0.4789, 0.0463], ["O", "2i", 0.3024, 0.7646, 0.8865]], "relaxed_in": "r²SCAN+rVV10", "starting_structure": "a measured one from the Crystallography Open Database"}, "ground_state": {"method": "r²SCAN+rVV10", "program": "our DFT code", "energy_above_hull_meV_per_atom": 309, "magnetic_order": "antiferromagnetic"}, "notes_on_the_results": {"notes": ["What a shell has below the lowest energy that is counted, as in the 2s bands of N, O and F, is left out, so its count can be short. That limit may run through a band here, so the marks and centres of H 1s may depend on it.", "The remaining notes are on the crystal's structure and ground state.", "Its volume ends 7% smaller than in the measured structure from which it began. The calculation leaves out thermal and zero-point expansion."]}, "run_times": {"this_property": ["Our DFT code, r²SCAN+rVV10 single point with density of states (68 atoms, 36 k-points, 324-point k-mesh for the density of states, spin-polarised): 8.0 min on 16 vCPUs (AMD EPYC)."]}}